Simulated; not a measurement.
{"formula": "C7H14Cl2O3", "space_group": "Pmn2_1", "property": "orbital make-up of the electronic states", "method": {"name": "r²SCAN+rVV10, with Löwdin's projections of the states", "program": "our DFT code", "known_error": "In our tests on 61 crystals, our DFT code and VASP agreed within 0.05 eV on a centre and 1 point on a share nine times in ten, but another choice of orbitals often changes a share by 10 to 60% of itself, and typically moves a centre by 0.1 eV, or by 0.3 for an early metal's d and 0.7 for a metal's p."}, "notes": ["Our DFT code projects the states on free atoms' orbitals, made orthogonal by Löwdin's method, and our own script averages over energy, so counts and shares are approximate.", "A shell's centre is the mean energy of the middle 80% of its filled states, over all its element's atoms, and its marks are the means around their 10% and 90% points. Its count includes its share of the bonds, so a formally empty shell has one too.", "What a shell has below the lowest energy that is counted, as in the 2s bands of N, O and F, is left out, so its count can be short.", "Energies are from the valence-band top, and states are counted down to −12 eV. A shell may have gaps between its marks, so its centre is a mean and needn't be a level. Weight in a distant band can pull a mark far out, and the centre too.", "The shares of the highest filled and the lowest empty state are means over any states that are degenerate with them. Those within 0.3 eV can differ, since a flatter band nearby can outweigh that state.", "The remaining notes are on the crystal's structure and ground state.", "In a crystal of molecules, the gap in r²SCAN+rVV10 was typically 35 to 45% narrower than by G₀W₀ in our tests."], "caution": "Some of these results are doubtful; see the notes after them.", "structure": {"cell": {"a": 11.342, "b": 10.384, "c": 4.221}, "sites": [["C", "2a", 0, 0.0418, 0], ["C", "2a", 0, 0.5835, 0.378], ["C", "2a", 0, 0.7205, 0.2648], ["C", "4b", 0.1027, 0.3914, 0.3833], ["C", "4b", 0.2103, 0.3224, 0.2674], ["H", "2a", 0, -0.0246, 0.1976], ["H", "2a", 0, 0.1417, 0.076], ["H", "2a", 0, 0.5775, 0.639], ["H", "2a", 0, 0.7247, 0.0065], ["H", "4b", 0.0784, 0.7696, 0.3536], ["H", "4b", 0.0989, 0.3962, 0.6439], ["H", "4b", 0.2115, 0.2246, 0.3615], ["H", "4b", 0.2112, 0.3186, 0.0093], ["H", "4b", 0.2115, 0.6265, 0.8496], ["O", "2a", 0, 0.3262, 0.2759], ["O", "4b", 0.102, 0.5194, 0.2656], ["Cl", "4b", 0.1301, 0.0138, 0.7748]], "relaxed_in": "r²SCAN+rVV10", "starting_structure": "a measured one from the Crystallography Open Database"}, "values": {"filled_shells": {"C 2p": {"electrons_per_atom": 2.7, "centre_eV": -4.58, "lower_mark_eV": -7.9, "upper_mark_eV": -2.3}, "H 1s": {"electrons_per_atom": 0.7, "centre_eV": -4.6, "lower_mark_eV": -9.7, "upper_mark_eV": -1.6}, "O 2p": {"electrons_per_atom": 4.5, "centre_eV": -3.17, "lower_mark_eV": -8.4, "upper_mark_eV": -0.6}, "Cl 3p": {"electrons_per_atom": 5.1, "centre_eV": -2.47, "lower_mark_eV": -5.6, "upper_mark_eV": -1.1}}, "shares_within_0.3_eV_of_the_valence_band_top_percent": {"O 2p": 67, "H 1s": 19, "C 2p": 10, "the rest": 3}, "shares_within_0.3_eV_of_the_conduction_band_bottom_percent": {"Cl 3p": 36, "C 2p": 22, "H 1s": 3, "the rest": 38}, "shares_of_the_highest_filled_state_percent": {"O 2p": 68, "H 1s": 18, "C 2p": 11, "the rest": 3}, "shares_of_the_lowest_empty_state_percent": {"Cl 3p": 37, "C 2p": 15, "H 1s": 6, "the rest": 42}}, "ground_state": {"method": "r²SCAN+rVV10", "program": "our DFT code", "energy_above_hull_meV_per_atom": 187, "magnetic_order": "none"}, "notes_on_the_results": {"notes": ["The rest of the states lies in shells that aren't named, such as most elements' outer s, or in no orbital, as between the atoms. At the lowest empty state it is so large that the named shells are a poor description.", "The remaining notes are on the crystal's structure and ground state.", "Its volume ends 8% smaller than in the measured structure from which it began. The calculation leaves out thermal and zero-point expansion."]}, "run_times": {"this_property": ["Our DFT code, r²SCAN+rVV10 single point with density of states (52 atoms, 54 k-points, 390-point k-mesh for the density of states): 74 s on 16 vCPUs (AMD EPYC)."]}}